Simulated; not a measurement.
{"formula": "C7H19Cl2IrOP2", "space_group": "Pc", "property": "Bader charges", "method": {"name": "r²SCAN+rVV10, with Bader's analysis of the density", "program": "our DFT code", "known_error": "In our tests on over 100 crystals, our DFT code's and VASP's mean charges of an element differed by 0.01 e in the median, and by about 0.3 e at most, in perchlorates, where our DFT code's match a calculation with all the electrons."}, "notes": ["Sites are numbered by element in the order of the structure's list, and are given only where an element's atoms differ by 0.05 e or more.", "A Bader charge is not an oxidation state: in a salt it's usually smaller, and in an alloy it also counts how the atoms share the space.", "Our own script averages the atoms' charges, and gives any maximum of the density on a bond between two like atoms of a non-metal or metalloid to those atoms.", "The values leave out spin–orbit coupling.", "The remaining notes are on the crystal's structure and ground state.", "In a crystal of molecules, the gap in r²SCAN+rVV10 was typically 35 to 45% narrower than by G₀W₀ in our tests.", "With spin–orbit coupling a gap in r²SCAN+rVV10 is usually too narrow, so it needn't be nearer the real one than the gap without."], "structure": {"cell": {"a": 6.32, "b": 13.045, "c": 9.788, "beta": 120.28}, "sites": [["Ir", "2a", -0.0013, 0.2441, -0.0003], ["H", "2a", 0.0285, 0.3491, 0.575], ["H", "2a", 0.0453, 0.0522, 0.7434], ["H", "2a", 0.0452, 0.4762, 0.2561], ["H", "2a", 0.0429, 0.4924, 0.4354], ["H", "2a", 0.1737, 0.1717, 0.9729], ["H", "2a", 0.2516, 0.0107, 0.6806], ["H", "2a", 0.2336, 0.1005, 0.4703], ["H", "2a", 0.2547, 0.2782, 0.7418], ["H", "2a", 0.2014, 0.2327, 0.4211], ["H", "2a", 0.2984, 0.4622, 0.9222], ["H", "2a", 0.4193, 0.1573, 0.403], ["H", "2a", 0.527, 0.3145, 0.6084], ["H", "2a", 0.5631, 0.4289, 0.7164], ["H", "2a", 0.5728, 0.1116, 0.068], ["H", "2a", 0.6281, 0.4297, 0.5589], ["H", "2a", 0.6929, 0.1989, 0.2275], ["H", "2a", 0.7281, 0.0627, 0.2651], ["H", "2a", 0.9343, 0.0264, 0.5395], ["H", "2a", 0.9589, 0.2249, 0.6173], ["C", "2a", 0.0597, 0.2957, 0.6695], ["C", "2a", 0.0659, 0.0032, 0.6603], ["C", "2a", 0.1006, 0.4733, 0.8576], ["C", "2a", 0.237, 0.157, 0.3895], ["C", "2a", 0.2611, 0.3156, 0.149], ["C", "2a", 0.6346, 0.3842, 0.6544], ["C", "2a", 0.7224, 0.1248, 0.1885], ["P", "2a", 0.007, 0.1289, 0.1867], ["P", "2a", 0.9497, 0.3507, 0.792], ["O", "2a", 0.4261, 0.3595, 0.2468], ["Cl", "2a", 0.6668, 0.1404, 0.8042], ["Cl", "2a", 0.6989, 0.3557, 0.0248]], "relaxed_in": "r²SCAN+rVV10", "starting_structure": "a measured one from the Crystallography Open Database"}, "values": {"mean_charges_e": {"Ir": 0.6, "H": 0.05, "C": -0.45, "P": 2.0, "O": -1.2, "Cl": -0.62}, "charges_of_unlike_sites_e": {"H1": 0.04, "H2": 0.07, "H3": 0.08, "H4": 0.04, "H5": -0.1, "H6": 0.06, "H7": 0.06, "H8": 0.1, "H9": 0.05, "H10": 0.08, "H11": 0.05, "H12": 0.06, "H13": 0.08, "H14": 0.07, "H15": 0.07, "H16": 0.07, "H17": 0.06, "H18": 0.05, "H19": 0.05, "C1": -0.7, "C2": -0.7, "C3": -0.72, "C4": -0.69, "C5": 1.04, "C6": -0.7, "C7": -0.71}, "mean_basin_volumes_Å3": {"Ir": 17.0, "H": 7.0, "C": 12.2, "P": 9.3, "O": 20.6, "Cl": 31.5}}, "ground_state": {"method": "r²SCAN+rVV10", "program": "our DFT code", "energy_above_hull_meV_per_atom": 44, "magnetic_order": "none"}, "notes_on_the_results": {"notes": ["The basins leave out 3% of the cell, where the density is under 0.001 electrons per bohr³."]}, "run_times": {"this_property": ["Our DFT code, r²SCAN+rVV10 single point with Bader charges (64 atoms, 60 k-points): 47 s on 16 vCPUs (Intel Xeon)."]}}